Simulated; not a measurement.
{"formula": "CaNi5Cu7", "space_group": "Imm2", "property": "magnetic ground state among collinear orders", "method": {"name": "r²SCAN", "program": "dft", "known_error": "On metals of V to Ni other than oxides and halides in our tests, it told rightly whether a magnet has a net moment or is an antiferromagnet in 82 of 96, made strong magnets' net moments 14% too large on average, and gave moments to 13 of 22 that have no magnetic order. Its competing phases and elements may have used any of our builds. Put on one zero, their energies agreed within 0.13 meV per atom in nine of ten, but about one magnetic run in fifty ended in another state."}, "notes": ["The moments are spins alone, and a site's is that within a sphere whose radius is about 0.4 of its atom's shortest bond.", "A label such as Ni1 counts that element's sites, in the structure's order.", "Plain r²SCAN's moments in the antiferromagnetic metals that we tested were about right where the measured ones are large, but 1 to 2 μB too high where those are about 2 μB or less. Plain r²SCAN also gives moments, small or large, to many metals that have no magnetic order."], "caution": "Some of these results are doubtful; see the notes after them.", "structure": {"cell": {"a": 4.702, "b": 8.26, "c": 8.291}, "sites": [["Ca", "2a", 0, 0, 0], ["Ni", "2b", 0, 0.5, 0.2704], ["Ni", "8e", 0.2497, 0.2478, 0.7528], ["Cu", "2a", 0, 0, 0.3537], ["Cu", "2a", 0, 0, 0.6497], ["Cu", "2b", 0, 0.5, 0.7297], ["Cu", "4d", 0, 0.2759, 0.5023], ["Cu", "4d", 0, 0.3534, 0.0025]], "relaxed_in": "r²SCAN", "starting_structure": "a calculated one from the Alexandria database"}, "values": {"magnetic_order": "antiferromagnetic", "kind_of_order_is_decided_in_this_method": false, "net_moment_μB_per_formula_unit": 0.0, "site_moments_μB": {"Ni1": [0.18, -0.18], "Ni2": [0.1, -0.1]}, "list_of_orders": [{"order": "the ground state's order (spins opposed in half of the Ni1–Ni1 pairs at 6.31 Å)", "energy_meV_per_magnetic_atom": -0.2}, {"order": "parallel spins (0.1 μB on Ni)", "energy_meV_per_magnetic_atom": 0}, {"order": "spins opposed in all of the Ni1–Ni1 pairs at 6.31 Å", "energy_meV_per_magnetic_atom": 0.1}, {"order": "no moments", "energy_meV_per_magnetic_atom": 0.9}]}, "ground_state": {"method": "r²SCAN", "program": "dft", "energy_above_hull_meV_per_atom": 36}, "notes_on_the_results": {"notes": ["By their coarse meshes of k-points, the list's energies can be several meV off.", "The magnetic order is undecided, since the lowest states are too close to rank with confidence. One of them has a net moment of 0.4 μB per formula unit, and the values are for another. Spins are parallel out to 4.09 Å, and opposed in half of the Ni2–Ni2 pairs at 4.15 Å and in all at 4.17 Å. The spins form (011) layers 1.4 to 3.0 Å apart, three up and three down. Only some starts reach its moments, and DFT often gives such a metal moments that the real one lacks, so this one's may not be real.", "This is the lowest state found from nine collinear starts. The list's distances and energies, per Ni, are from rougher runs with fewer k-points, on the structure relaxed from parallel spins. With the full k-points, and relaxed only where that promised a gain, this state lies 0.5 meV per Ni below parallel spins. Relaxing this order promised next to no gain, so its structure is the one to which the parallel start relaxed."]}}